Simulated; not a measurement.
{"formula": "Pd12PtAg3", "space_group": "P4/mmm", "property": "relaxed structure and formation energy", "method": {"name": "r²SCAN", "program": "dft", "known_error": "On alloys and other crystals with few anions or none in our tests, it missed measured formation enthalpies by 0.05 eV per atom and volumes by 1.5% on average. Its competing phases and elements may have used any of our builds. Put on one zero, their energies agreed within 0.13 meV per atom in nine of ten, but about one magnetic run in fifty ended in another state."}, "notes": ["A learned potential took the relaxation's first steps, and DFT finished it. No distortion of lower symmetry was looked for, except any that an order of spins or orbitals brings, so the crystal may be unstable against one.", "The values with spin–orbit coupling rest on a further run, with no atom moved and the spins started along c. All the others leave it out.", "The hull is built from a list of measured and predicted phases of these elements, in the same method. Most of those were relaxed by a learned potential and then loosely by DFT, which in a few left the potential's cell as it was.", "In our tests the cohesive energies of 22 transition metals missed by 0.4 eV per atom on average, and a compound carries its elements' errors in proportion.", "The states at the Fermi level are averaged over about 0.1 eV.", "A label such as Pd1 counts that element's sites, in the structure's order.", "The formation energy is relative to fcc Pd (ferromagnetic in r²SCAN, unlike the real metal; the moments lower that metal by about 10 meV per Pd atom), fcc Pt and fcc Ag.", "Our list of phases has no other structure of this formula, so none was compared.", "The magnetic orders were compared without spin–orbit coupling, which is strong on Pt, and can change which is lowest."], "caution": "Some of these results are doubtful; see the notes after them.", "values": {"formation_energy_eV_per_atom": -0.022, "energy_above_hull_meV_per_atom": 15, "cohesive_energy_eV_per_atom": 3.99, "band_gap_eV": 0.0, "states_at_fermi_level_per_eV_per_atom": 1.01, "unenhanced_sommerfeld_coefficient_mJ_per_K2_per_mol_of_atoms": 2.38, "density_g_per_cm3": 12.14, "volume_Å3_per_atom": 15.35, "magnetic_order": "ferromagnetic", "kind_of_order_is_decided_in_this_method": false, "net_moment_μB_per_formula_unit": 3.72, "formation_energy_with_spin_orbit_eV_per_atom": -0.023, "band_gap_with_spin_orbit_eV": 0.0, "states_at_fermi_level_with_spin_orbit_per_eV_per_atom": 1.07, "dimensions_of_bonding": 3, "is_polar": false, "nearest_neighbours_Å": {"Pd–Pd": 2.76, "Pd–Pt": 2.76, "Pd–Ag": 2.79}, "neighbours": {"Pd1": "8 Pd at 2.76 Å and 4 Pt at 2.79 Å [cuboctahedron]", "Pd2, Pd3 and Pd5": "4 Ag at 2.79 to 2.80 Å and 8 Pd at 2.79 to 2.81 Å [cuboctahedron]", "Pd4": "8 Pd (2 at 2.76, 4 at 2.79 and 2 at 2.81 Å), 2 Pt at 2.76 Å and 2 Ag at 2.80 Å [cuboctahedron]", "Pt": "12 Pd (8 at 2.76 and 4 at 2.79 Å) [cuboctahedron]", "Ag1 and Ag2": "12 Pd at 2.79 to 2.80 Å [cuboctahedron]"}, "shortest_distances_of_other_pairs_Å": {"Pt–Ag": 3.93, "Pt–Pt": 3.94, "Ag–Ag": 3.94}, "lowest_mixture_of_other_formulas": [{"formula": "Pd6PtAg", "space_group": "Fm-3m", "share_of_atoms": 0.5, "formation_energy_eV_per_atom": -0.036, "structure_is_by_analogy": true}, {"formula": "PdAg", "space_group": "R-3m", "share_of_atoms": 0.25, "formation_energy_eV_per_atom": -0.076, "structure_is_from": "the Materials Project"}, {"formula": "Pd", "share_of_atoms": 0.25}], "energy_above_that_mixture_meV_per_atom": 15}, "structure": {"cell": {"a": 3.943, "c": 15.797}, "sites": [["Pd", "1a", 0, 0, 0], ["Pd", "1b", 0, 0, 0.5], ["Pd", "2g", 0, 0, 0.249], ["Pd", "4i", 0, 0.5, 0.1224], ["Pd", "4i", 0, 0.5, 0.3744], ["Pt", "1c", 0.5, 0.5, 0], ["Ag", "1d", 0.5, 0.5, 0.5], ["Ag", "2h", 0.5, 0.5, 0.2487]], "relaxed_in": "r²SCAN", "before_relaxation": {"source": "a calculated one from the Alexandria database", "space_group": "P4/mmm", "cell": {"a": 3.981, "c": 15.966}, "sites": [["Pd", "1a", 0, 0, 0], ["Pd", "1b", 0, 0, 0.5], ["Pd", "2g", 0, 0, 0.2489], ["Pd", "4i", 0, 0.5, 0.1223], ["Pd", "4i", 0, 0.5, 0.3743], ["Pt", "1c", 0.5, 0.5, 0], ["Ag", "1d", 0.5, 0.5, 0.5], ["Ag", "2h", 0.5, 0.5, 0.2485]]}}, "notes_on_the_results": {"notes": ["The magnetic order is undecided, since the lowest states are too close to rank with confidence. DFT often gives a metal weak moments that the real one lacks, so this one's may not be real."]}, "run_times": {"relaxation_and_ground_state": ["The learned potential PET-MAD, first guess at the structure, which DFT may not use (16 atoms): 11 s on 4 vCPUs (AMD EPYC).", "r²SCAN single point, 3 runs (16 atoms): from 19 s (243 k-points, light settings) to 42 s (196 k-points, spin-polarised, light settings) on 4 vCPUs (Intel Xeon), summing to 82 s.", "r²SCAN single point, 17 runs: from 13 s (16 atoms, 243 k-points, spin-polarised, light settings) to 7.3 min (32 atoms, 576 k-points, spin-polarised) on 16 vCPUs, summing to 16 min.", "r²SCAN relaxation, 6 runs: from 15 s (16 atoms, 196 k-points, spin-polarised, 5 steps) to 5.2 min (32 atoms, 576 k-points, spin-polarised, 4 steps) on 16 vCPUs, summing to 9.1 min.", "r²SCAN single point with band energies (16 atoms, 1,152 k-points, bands at 111 k-points, spin-polarised): 2.6 min on 16 vCPUs (Intel Xeon).", "r²SCAN single point with density of states (16 atoms, 98 k-points, 784-point k-mesh for the density of states, spin-polarised): 46 s on 16 vCPUs (Intel Xeon).", "r²SCAN+SOC single point with density of states (16 atoms, 98 k-points, 784-point k-mesh for the density of states): 2.5 min on 16 vCPUs (Intel Xeon).", "Together these used 8.2 vCPU-hours."]}}